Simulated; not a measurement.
{"formula": "BaSr2O3", "space_group": "P-3m1", "property": "Seebeck coefficient against doping and temperature", "of": {"carriers": "holes"}, "method": {"name": "Boltzmann equation at a constant relaxation time, on r²SCAN's bands with spin–orbit coupling", "program": "The DFT code and BoltzTraP2 26.3.1", "known_error": "In our only tests with gaps over 1 eV in r²SCAN, on three oxides and TiCoSb, whose gaps reach 2.2 eV, it fell short of all 14 measured coefficients, typically by a third. Our checks add no k-points between the lines that a note describes, so a value can occasionally be off by several times what they show, above all where many bands cross near an edge, as in a supercell."}, "notes": ["Each mass is that of one parabolic band with as many holes and the same conductivity or Seebeck coefficient.", "The values without an axis are for grains of all orientations side by side.", "While one sign of carrier conducts, the coefficient depends on how the relaxation time changes with energy, and not on its length. The second set of values has scattering in proportion to the density of states, which in doped crystals missed measurements by more, nearly always falling short, and sometimes had the wrong sign.", "Doping only moves the Fermi level in the static crystal's bands, which is crude at 10²¹ per cm³. Phonon drag and polarons are left out, and whether the crystal can be so doped or so heated isn't calculated.", "The remaining notes are on the crystal's structure and ground state.", "The gap in r²SCAN is typically 20 to 30% too narrow, by our tests."], "caution": "Some of these results are doubtful; see the notes after them.", "structure": {"cell": {"a": 3.731, "c": 9.195}, "sites": [["Ba", "1a", 0, 0, 0], ["Sr", "2d", "1/3", "2/3", 0.3404], ["O", "1b", 0, 0, 0.5], ["O", "2d", "1/3", "2/3", 0.8189]], "relaxed_in": "r²SCAN", "starting_structure": "a calculated one from the Open Quantum Materials Database"}, "values": {"net_doping_per_cm3": [1e+18, 1e+19, 1e+20, 1e+21], "seebeck_coefficient_microvolt_per_K": {"300 K": [746, 548, 355, 192], "600 K": [873, 674, 477, 284], "900 K": [920, 722, 524, 327]}, "seebeck_coefficient_with_scattering_by_density_of_states_microvolt_per_K": {"300 K": [626, 428, 235, 78], "600 K": [766, 568, 371, 186], "900 K": [848, 650, 452, 260]}, "seebeck_coefficient_by_axis_microvolt_per_K": {"a": {"300 K": [752, 555, 362, 197], "600 K": [876, 677, 480, 286], "900 K": [920, 722, 523, 326]}, "c": {"300 K": [734, 537, 344, 182], "600 K": [867, 668, 471, 280], "900 K": [921, 722, 524, 328]}}, "conductivity_over_relaxation_time_1e18_per_ohm_m_s": {"300 K": [0.014, 0.14, 1.4, 13], "600 K": [0.0096, 0.096, 0.95, 9.1], "900 K": [0.0073, 0.073, 0.73, 7.1]}, "conductivity_over_relaxation_time_by_axis_1e18_per_ohm_m_s": {"a": {"300 K": [0.014, 0.14, 1.4, 13], "600 K": [0.0096, 0.096, 0.96, 9.2], "900 K": [0.0074, 0.074, 0.74, 7.2]}, "c": {"300 K": [0.015, 0.15, 1.5, 13], "600 K": [0.0095, 0.095, 0.94, 8.9], "900 K": [0.0072, 0.072, 0.72, 7.0]}}, "fermi_level_below_the_valence_band_top_eV": {"300 K": [-0.15, -0.09, -0.03, 0.04], "600 K": [-0.38, -0.27, -0.15, -0.02], "900 K": [-0.65, -0.47, -0.29, -0.11]}, "conductivity_mass_in_electron_masses": {"300 K": [2.0, 2.0, 2.0, 2.2], "600 K": [2.9, 2.9, 3.0, 3.1], "900 K": [3.8, 3.8, 3.9, 4.0]}, "seebeck_mass_in_electron_masses": {"300 K": [7.1, 7.1, 7.3, 8.9], "600 K": [9.4, 9.4, 9.5, 9.7], "900 K": [9.1, 9.1, 9.1, 9.1]}, "highest_power_factor_over_relaxation_time_1e10_W_per_m_K2_s": {"300 K": 47, "600 K": 73, "900 K": 76}, "doping_at_that_power_factor_per_cm3": {"300 K": 1e+21, "600 K": 1e+21, "900 K": 1e+21}, "seebeck_coefficient_at_that_power_factor_microvolt_per_K": {"300 K": 192, "600 K": 284, "900 K": 327}, "gap_of_these_bands_eV": 3.14}, "ground_state": {"method": "r²SCAN", "program": "dft", "energy_above_hull_meV_per_atom": 20, "magnetic_order": "none"}, "notes_on_the_results": {"notes": ["The bands have a gap of 3.14 eV, against a gap of 3.18 eV without spin–orbit coupling.", "Within 0.3 eV of their top, the valence bands have maxima at M (3 valleys), at Γ (one valley, 0.04 eV lower), at M (3 valleys, 0.05 eV lower), at Γ (one valley, 0.07 eV lower) and further off at other points. Valleys with a barrier of under 15 meV between them count as one. Where two bands cross, the interpolation can make the crossing look like a valley.", "The sums count the calculated bands' states within 1.2 eV of the band edges, with BoltzTraP2's limit on the Fermi function's argument (fd._FD_XMAX) set to 60. For the second set, our script finds the mean squared velocity at each energy in bins of 0.005 meV, on up to eight randomly shifted k-meshes.", "BoltzTraP2 interpolated the bands from 552 k-points that symmetry leaves distinct, and misses further points near the edges by about 1 meV. The crystal's lattice planes lie up to 9.2 Å apart, so each k-point near a band edge was put on a line of 16 across the zone, at right angles to those planes. As a check, the sums were repeated with lines of half as many, and with a Fourier series that is smoother from one line to the next, each time with other random shifts. That changes the given tables of Seebeck coefficients and conductivities by 3% or less, with a coefficient's size taken as at least 86 μV/K and at most 500.", "The highest power factor is sought among the dopings of 10¹⁷ to 10²¹ per cm³ that give the coefficient the carriers' own sign, and leave the Fermi level within 0.5 eV of the gap. At 300, 600 and 900 K it is still rising at one of those limits."]}, "run_times": {"this_property": ["r²SCAN+SOC single point with band energies, 2 runs (6 atoms, 72 k-points): 8 s (bands at 50 k-points) and 12 s (bands at 125 k-points) on 16 vCPUs (AMD EPYC).", "r²SCAN+SOC single point with band energies, 3 runs (6 atoms, 72 k-points): from 17 s (bands at 34 k-points) to 87 s (bands at 187 k-points) on 4 vCPUs, summing to 2.2 min.", "BoltzTraP2, band interpolation and Boltzmann transport, 3 runs (6 atoms, 9 bands): from 18 s (332 irreducible k-points) to 25 s (552 irreducible k-points) on 4 vCPUs (AMD EPYC), summing to 67 s.", "BoltzTraP2, band interpolation and search for valleys (6 atoms, 9 bands, 185 irreducible k-points): 3 s on 4 vCPUs (AMD EPYC).", "Together these used 19 vCPU-minutes."]}}